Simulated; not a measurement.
{"conductor": "RhAl (CsCl type)", "space_group": "Pm-3m (221)", "shape": "a free-standing wire along [111]", "atoms_in_the_bare_cut's_repeat": "Al37Rh37", "nominal_diameter_nm_at_r²SCAN's_lattice": 1.55, "series": ["The wires of RhAl (CsCl type) along [111]"], "about": "The ballistic conductance counts the channels that are open along the current, with the atoms at rest. It's the most that this perfect periodic structure could pass, with ideal contacts, and isn't a resistivity: a real line conducts far less once it's longer than a mean free path, and roughness can scatter its surface's states most.", "method": "Plane-wave PAW DFT in VASP, in r²SCAN, PBEsol and RPBE, at 450 eV, with the datasets Al and Rh_pv, about 11 Å of vacuum and no dipole correction. The structure is r²SCAN's, and in PBEsol and RPBE it's scaled evenly to that method's own bulk volume, without being relaxed again. The self-consistent run, which gives the work function, has a Gaussian smearing of 0.06 eV, and k-points that span 60 Å or more. In its fixed potential we took the bands and their slopes at 39 k-points in r²SCAN, on a mesh that is 3 times as fine near the Fermi level. Our own script then continued each level linearly across its cell of that mesh, found the chemical potential at 300 K, and averaged the number of open channels over the electrons' energies. The bulk's values are calculated likewise, along the same direction. The nominal diameter and cross-section are those of a cylinder that holds the conductor's atoms at the bulk's mean volume for an atom. The excess energy is at 0 K, over as much of the bulk crystal as its atoms make. 1 fΩ m² is 10⁻¹⁵ Ω m², and one quantum is 77.5 µS.", "structure_found_by": "Of the round cuts of about this diameter through the crystal, we took the one that breaks the fewest bonds for its girth and keeps near the formula, by a count of bonds and not by DFT. It keeps r²SCAN's bulk lattice along its axis, in the shortest repeat. PBEsol relaxed all its atoms, both as cut and from a shaken start with no symmetry. The shaken one ended no lower, to within 18 meV, so r²SCAN then relaxed the other. Longer repeats and other packings weren't searched, so it needn't be the lowest form, and a real wire might reconstruct or break up. r²SCAN's relaxation has 0.1 eV of smearing, and k-points that span 40 Å or more. With those it also tried a start with parallel moments and one with mixed signs. No moment of 0.1 μB stayed that lowers the cell by 3 meV, so the final runs start with no spin.", "tests": "Our sums gave free electrons' exact conductance within 1% in one, two and three dimensions, but they can miscount at a node or a small gap, usually upwards, unless the mesh there is very fine. Several metals' bulk conductances are within about 1% of those that a second code, our DFT code, gave by another method, and CoSi's and CuAl2's within 3%. A finer mesh moved most tested bulks' by at most about 1%. In six wires, of Cu, Ru, Mo, NiAl, CoSi and NbAs, a cutoff of 600 eV, 5 Å more vacuum or denser k-points in the self-consistent run moved r²SCAN's conductance by at most 1.3%, its excess energy by 0.2% and its work function by 0.09 eV (2%). Two other settings matter more. ", "lab_check": "The conductance hasn't been checked against measurements. The work functions missed our check, on 24 clean faces of ten elements, in films of 1.5 nm or more, against Derry, Kern and Worth's recommended values (as arXiv:1902.07811 quotes them). On average r²SCAN's were 0.28 eV (5.9%) off, PBEsol's 0.20 eV (4.2%) and RPBE's 0.41 eV (8.7%), mostly too low, where our mark was 5%. Their changes between faces were 38 to 43% off, against a mark of 35%, though about 89% had the right sign.", "results": {"r²SCAN": {"ballistic_conductance_along": {"[111]": {"in_quanta_of_2e2_over_h": 8.82, "per_area_of_the_cross_section_per_fOhm_m2": 0.361, "the_bulk's_per_fOhm_m2": 0.418, "over_the_bulk's": 0.862, "quanta_with_the_chemical_potential_shifted_by_eV": {"-0.2": 9.79, "-0.1": 9.4, "+0.1": 6.22, "+0.2": 5.36}, "conductivity_over_the_bulk's_if_all_states_had_one_lifetime": 0.304}}, "density_of_states_at_the_chemical_potential_per_eV_and_atom_of_the_conductor": 0.529, "the_bulk's_density_of_states": 0.217, "work_function_eV": 4.64, "excess_energy_eV_per_atom": 0.482, "excess_energy_per_nominal_surface_J_m2": 2.27}, "PBEsol": {"lengths_scaled_by": 0.9982, "ballistic_conductance_along": {"[111]": {"in_quanta_of_2e2_over_h": 8.78, "per_area_of_the_cross_section_per_fOhm_m2": 0.361, "the_bulk's_per_fOhm_m2": 0.43, "over_the_bulk's": 0.839, "quanta_with_the_chemical_potential_shifted_by_eV": {"-0.2": 9.51, "-0.1": 9.72, "+0.1": 5.33, "+0.2": 5.19}, "conductivity_over_the_bulk's_if_all_states_had_one_lifetime": 0.26}}, "density_of_states_at_the_chemical_potential_per_eV_and_atom_of_the_conductor": 0.717, "the_bulk's_density_of_states": 0.233, "work_function_eV": 4.71, "excess_energy_eV_per_atom": 0.495, "excess_energy_per_nominal_surface_J_m2": 2.34}, "RPBE": {"lengths_scaled_by": 1.0138, "ballistic_conductance_along": {"[111]": {"in_quanta_of_2e2_over_h": 8.7, "per_area_of_the_cross_section_per_fOhm_m2": 0.346, "the_bulk's_per_fOhm_m2": 0.427, "over_the_bulk's": 0.812, "quanta_with_the_chemical_potential_shifted_by_eV": {"-0.2": 9.13, "-0.1": 9.62, "+0.1": 5.85, "+0.2": 5.54}, "conductivity_over_the_bulk's_if_all_states_had_one_lifetime": 0.278}}, "density_of_states_at_the_chemical_potential_per_eV_and_atom_of_the_conductor": 0.659, "the_bulk's_density_of_states": 0.254, "work_function_eV": 4.49, "excess_energy_eV_per_atom": 0.405, "excess_energy_per_nominal_surface_J_m2": 1.85}}, "agreement_on_the_conductance_per_area": {"[111]": {"range_across_methods_as_percent_of_their_mean": 4, "it_is": "below the bulk's in every method"}}, "inside_the_wire": {"about": "In r²SCAN. The shares of the conductance along [111] weigh each state by its projections on the atoms' spheres, which favour d orbitals.", "a_bond_joins_atoms_of_the_ideal_cut_within_A": 3.09, "percent_of_the_bulk's_bonds_lost": 16, "mean_change_in_a_bond's_length_percent": -0.8, "widest_distance_across_between_nuclei_A": 14.3, "percent_of_atoms_that_lost_a_bond": 49, "percent_of_the_conductance_on_those": 71}, "structure_in_r²SCAN": {"repeat_A": [[5.157, 0.0, 0.0]], "currents'_directions": {"[111]": [1.0, 0.0, 0.0]}, "atoms_A": [["Rh", 0.0, 6.4, 11.085], ["Al", 2.579, 6.4, 11.085], ["Rh", 1.719, 8.806, 11.085], ["Al", 4.298, 8.81, 11.085], ["Rh", 3.438, 7.603, 13.169], ["Rh", 3.438, 7.603, 9.002], ["Al", 0.859, 7.605, 13.172], ["Al", 4.298, 5.195, 13.172], ["Al", 0.859, 7.605, 8.998], ["Al", 0.859, 3.99, 11.085], ["Rh", 1.719, 5.197, 13.169], ["Rh", 3.438, 3.994, 11.085], ["Rh", 1.719, 5.197, 9.002], ["Al", 4.298, 5.195, 8.998], ["Rh", 0.0, 9.999, 13.163], ["Rh", 0.0, 9.999, 9.008], ["Rh", 0.0, 2.801, 13.163], ["Rh", 0.0, 2.801, 9.007], ["Al", 2.579, 10.041, 13.187], ["Al", 2.579, 6.4, 15.289], ["Al", 2.579, 10.041, 8.983], ["Al", 2.579, 2.759, 13.187], ["Al", 2.579, 6.4, 6.881], ["Al", 2.579, 2.759, 8.983], ["Rh", 0.0, 6.4, 15.241], ["Rh", 0.0, 6.4, 6.93], ["Rh", 3.44, 11.167, 11.085], ["Rh", 1.717, 8.783, 15.213], ["Rh", 1.717, 8.783, 6.957], ["Rh", 1.717, 1.633, 11.085], ["Al", 4.297, 8.82, 15.276], ["Al", 0.861, 11.239, 11.085], ["Al", 4.296, 8.82, 6.894], ["Al", 4.297, 1.561, 11.085], ["Al", 0.861, 3.98, 6.894], ["Rh", 3.44, 4.017, 15.213], ["Rh", 3.44, 4.017, 6.957], ["Al", 0.861, 3.98, 15.276], ["Rh", 1.727, 12.374, 13.171], ["Rh", 1.727, 12.374, 8.999], ["Al", 4.306, 12.485, 8.953], ["Rh", 3.431, 11.193, 15.216], ["Rh", 3.43, 11.193, 6.954], ["Rh", 3.43, 0.426, 13.171], ["Rh", 3.43, 0.426, 8.999], ["Al", 0.852, 11.289, 15.289], ["Al", 4.306, 12.485, 13.217], ["Al", 0.851, 11.289, 6.881], ["Al", 0.851, 7.596, 4.749], ["Al", 0.851, 0.315, 13.217], ["Al", 0.851, 0.315, 8.953], ["Rh", 1.727, 1.607, 15.216], ["Rh", 1.727, 5.219, 4.868], ["Al", 0.852, 7.596, 17.421], ["Rh", 3.431, 7.581, 17.302], ["Rh", 1.727, 5.219, 17.302], ["Rh", 3.43, 7.581, 4.868], ["Rh", 1.727, 1.607, 6.954], ["Al", 4.306, 5.204, 17.421], ["Al", 4.306, 1.511, 15.289], ["Al", 4.306, 5.204, 4.749], ["Al", 4.306, 1.511, 6.881], ["Rh", -0.079, 13.5, 11.085], ["Rh", 0.08, -0.7, 11.085], ["Al", 2.524, 13.551, 11.085], ["Al", 2.633, -0.751, 11.085], ["Rh", 0.079, 9.95, 17.234], ["Rh", -0.08, 2.85, 4.936], ["Al", 2.633, 9.975, 17.278], ["Al", 2.524, 2.825, 17.278], ["Al", 2.633, 9.975, 4.893], ["Al", 2.524, 2.825, 4.893], ["Rh", -0.08, 2.85, 17.234], ["Rh", 0.08, 9.95, 4.936]]}, "run_times": ["r²SCAN relaxation of a bulk crystal, in VASP, 2 runs (2 atoms): 19 to 41 s each on 16 vCPUs (AMD EPYC, Intel Xeon).", "r²SCAN bands of a bulk crystal, in VASP (2 atoms): 330 s on 16 vCPUs (AMD EPYC).", "PBEsol relaxation of a bulk crystal, in VASP, 2 runs (2 atoms): 8 to 13 s each on 16 vCPUs (AMD EPYC).", "PBEsol bands of a bulk crystal, in VASP (2 atoms): 99 s on 16 vCPUs (AMD EPYC).", "RPBE relaxation of a bulk crystal, in VASP, 2 runs (2 atoms): 7 to 17 s each on 16 vCPUs (Intel Xeon).", "RPBE bands of a bulk crystal, in VASP (2 atoms): 109 s on 16 vCPUs (AMD EPYC).", "PBEsol relaxation of a wire, in VASP, 2 runs (74 atoms): 3,088 to 3,900 s each on 32 vCPUs (AMD EPYC).", "r²SCAN relaxation of a wire, in VASP (74 atoms): 2,834 s on 32 vCPUs (Intel Xeon).", "r²SCAN single point of a wire, in VASP, 2 runs (74 atoms): 2,791 to 3,579 s each on 32 vCPUs (AMD EPYC, Intel Xeon).", "r²SCAN bands of a wire, in VASP (74 atoms): 12,271 s on 32 vCPUs (AMD EPYC).", "r²SCAN single point of a bulk crystal, in VASP (2 atoms): 65 s on 16 vCPUs (AMD EPYC).", "PBEsol bands of a wire, in VASP (74 atoms): 9,908 s on 32 vCPUs (AMD EPYC).", "PBEsol single point of a bulk crystal, in VASP (2 atoms): 31 s on 16 vCPUs (AMD EPYC).", "RPBE bands of a wire, in VASP (74 atoms): 17,358 s on 32 vCPUs (Intel Xeon).", "RPBE single point of a bulk crystal, in VASP (2 atoms): 30 s on 16 vCPUs (AMD EPYC)."]}